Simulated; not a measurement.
{"material": "amorphous Al₇₃Y₂₁Si₆ oxynitride with 31% N", "family": "silicate glasses and oxynitrides", "design": {"base": "Al", "second": "Si", "second_percent": 6, "third": "Y", "third_percent": 21, "fourth": null, "fourth_percent": 0, "nitrogen": 31}, "nominal_atomic_percent": {"Al": 31.4, "N": 17.66, "O": 39.32, "Si": 2.58, "Y": 9.03}, "method": "One cell of this glass, which learned potentials quenched from the melt and DFT then relaxed. One cell's values scatter about the glass's. Springs kept the hot anions from pairing. So fast a quench leaves more disorder than a real glass has, and the composition may really crystallise or unmix. VASP then calculated the cells in r²SCAN+rVV10 at one k-point, without spin. A cell counts as relaxed if no force is over 0.15 eV/Å. A learned potential proposes how the ions follow a strain or a field, and directions in which it slides are pinned. That can leave one cell's modulus a fifth too high. The moduli are Voigt's averages, an upper bound. Neighbours are counted within 1.32 times the cation's usual distance to its three nearest anions, and their means are over the cations. The mean bond length averages each kind of bond's median. The formation energy is from the elements' crystals and molecules, whose runs had their own cutoff and k-meshes, with no correction. The electrons' responses are plain r²SCAN's. The spectrum is of independent electrons on a finer mesh, with the empty bands raised by HSE06's shift. Tauc's line is fitted where α is 30,000 to 200,000 per cm, and no gap is given where it ends well below the cells' lowest transitions. The index is at 633 nm, from ε∞ in a finite field, with that spectrum's dispersion.", "check_against_measurements": {"summary": "Against measurements on dense films and bulk glasses of oxides and oxynitrides, this method's mean error, and its root-mean-square error in a change, were: density 1% low and 5% (45 cases); Young's modulus 18% low and 21% (29 cases); index 1% high and 3% (34 cases); dielectric constant κ 3% low and 37% (76 cases); Tauc gap 13% low and 23% (31 cases, and 1 with no value). Over amorphous materials of all sorts, they were 1% high and 2% for 50 bond lengths, and 1% high and 13% for 53 coordination numbers. No formation energy or thermal conductivity was compared.", "properties": {"density": {"bar": "met", "least_change_taken_as_resolved": "12%"}, "Young's modulus": {"bar": "missed, with an error in a change of 21% (23% among films), against a bar of 11% and 64% for predicting no change", "least_change_taken_as_resolved": "26%"}, "refractive index": {"bar": "missed, with an error in a change of 4.1% among films, against a bar of 3.5% and 19% for predicting no change", "least_change_taken_as_resolved": "7%"}, "dielectric constant κ": {"bar": "missed, with an error in a change of 37% (45% among films), against a bar of 15% and 90% for predicting no change", "least_change_taken_as_resolved": "45%"}, "Tauc gap": {"bar": "missed, with an error in a change of 23%, against a bar of 9% and 39% for predicting no change", "least_change_taken_as_resolved": "26%"}, "mean bond length": {"bar": "missed, with an error in a change of 2.7% among films, against a bar of 2% and 22% for predicting no change", "least_change_taken_as_resolved": "4%"}, "mean coordination number": {"bar": "missed, with an error in a change of 13% (15% among films), against a bar of 10% and 69% for predicting no change", "least_change_taken_as_resolved": "17%"}}}, "atoms_in_the_cell": {"Al": 31, "N": 18, "O": 39, "Si": 3, "Y": 9}, "density_g_per_cm3": 3.622, "youngs_modulus_gpa": 155.244, "mean_coordination": 4.674, "mean_bond_length_angstrom": 1.96, "formation_energy_ev_per_atom": -2.69, "static_dielectric_constant": 10.776, "refractive_index": 1.888, "tauc_gap_ev": 4.69, "bulk_modulus_gpa": 104.738, "shear_modulus_gpa": 61.95, "electronic_dielectric_constant": 3.47, "hse06_gap_between_levels_at_gamma_ev": 4.32, "failures": [], "structure_from_the_learned_potential": {"cubic_cell_side_angstrom": 10.606, "positions_angstrom": {"Al": [[5.43, 7.599, 1.05], [0.357, 9.151, 6.239], [2.562, 0.028, 2.147], [9.561, 3.5, 5.519], [2.113, 0.647, 4.565], [6.686, 3.222, 5.747], [2.829, 1.602, 6.995], [2.433, 8.054, 0.541], [8.693, 0.947, 5.878], [7.917, 2.192, 3.075], [9.48, 6.862, 8.359], [8.828, 9.77, 8.288], [1.865, 3.791, 4.601], [0.028, 10.323, 0.184], [2.431, 7.32, 3.154], [10.482, 1.203, 8.07], [0.231, 9.547, 3.03], [6.781, 5.624, 6.796], [4.097, 5.447, 6.206], [7.443, 6.547, 3.001], [9.436, 2.204, 0.115], [6.375, 1.867, 0.43], [5.472, 7.333, 4.587], [7.263, 8.954, 5.653], [7.114, 7.803, 8.732], [4.345, 10.153, 10.443], [9.105, 4.726, 1.863], [3.421, 5.659, 10.576], [0.42, 2.22, 2.4], [1.798, 6.844, 8.283], [1.443, 5.164, 1.958]], "N": [[2.631, 6.512, 1.535], [5.409, 6.759, 6.339], [0.97, 0.618, 3.152], [7.176, 9.235, 7.532], [9.826, 10.457, 6.904], [6.337, 2.721, 4.011], [9.262, 2.883, 1.938], [9.345, 0.47, 9.613], [7.696, 6.034, 8.415], [1.661, 0.841, 8.272], [1.673, 3.51, 2.794], [8.085, 4.453, 6.077], [1.513, 9.433, 10.31], [10.398, 3.245, 9.52], [3.887, 9.872, 8.685], [5.434, 4.123, 6.856], [2.098, 4.396, 10.561], [0.317, 5.934, 8.851]], "O": [[1.599, 8.627, 7.747], [2.904, 7.104, 9.634], [8.884, 8.291, 9.314], [10.503, 5.258, 0.935], [1.069, 6.277, 3.508], [7.193, 0.98, 1.898], [7.26, 1.782, 6.736], [5.458, 2.451, 9.094], [3.168, 3.02, 8.002], [4.368, 0.917, 6.346], [7.691, 5.648, 1.324], [2.06, 2.156, 5.481], [9.081, 2.102, 4.516], [2.758, 6.392, 6.9], [7.632, 7.498, 4.686], [6.693, 8.076, 2.217], [7.709, 10.474, 4.866], [6.323, 8.091, 10.231], [4.538, 4.907, 9.25], [0.495, 1.404, 0.719], [0.38, 4.435, 5.325], [10.002, 7.623, 6.836], [9.817, 2.427, 6.943], [1.873, 8.918, 2.402], [4.993, 5.926, 0.913], [3.368, 0.755, 0.741], [9.785, 9.56, 1.585], [1.98, 9.9, 5.665], [3.457, 4.549, 4.817], [7.744, 2.789, 10.215], [4.116, 8.799, 0.963], [5.874, 5.924, 3.565], [5.515, 3.208, 1.131], [5.538, 9.097, 5.109], [10.484, 8.708, 4.508], [6.008, 0.226, 10.363], [3.576, 0.427, 3.531], [8.885, 5.535, 3.392], [3.687, 7.568, 4.311]], "Si": [[2.165, 9.868, 8.786], [4.662, 3.611, 8.276], [0.528, 4.72, 10.012]], "Y": [[10.017, 6.5, 4.906], [8.561, 3.646, 8.251], [6.458, 4.797, 10.436], [3.69, 8.522, 6.461], [7.675, 9.586, 0.898], [2.222, 2.284, 10.105], [4.81, 4.151, 2.981], [5.799, 0.479, 7.991], [5.524, 0.604, 4.409]]}}, "structure_relaxed_by_dft": {"cubic_cell_side_angstrom": 10.599, "positions_angstrom": {"Al": [[5.436, 7.622, 1.07], [0.346, 9.147, 6.237], [2.593, 0.007, 2.184], [9.506, 3.457, 5.507], [2.13, 0.638, 4.591], [6.666, 3.202, 5.729], [2.777, 1.598, 7.022], [2.415, 8.046, 0.577], [8.65, 0.896, 5.801], [7.893, 2.214, 3.005], [9.461, 6.95, 8.396], [8.799, 9.8, 8.275], [1.849, 3.777, 4.619], [0.015, 10.313, 0.2], [2.426, 7.302, 3.18], [10.429, 1.217, 8.073], [0.23, 9.529, 3.041], [6.748, 5.591, 6.813], [4.07, 5.413, 6.223], [7.442, 6.559, 3.001], [9.44, 2.204, 0.091], [6.402, 1.933, 0.27], [5.461, 7.312, 4.613], [7.28, 8.938, 5.618], [7.065, 7.834, 8.703], [4.351, 10.159, 10.445], [9.12, 4.744, 1.864], [3.456, 5.671, 10.58], [0.41, 2.198, 2.418], [1.745, 6.812, 8.276], [1.484, 5.144, 1.981]], "N": [[2.668, 6.498, 1.566], [5.379, 6.727, 6.359], [0.989, 0.598, 3.167], [7.171, 9.241, 7.499], [9.796, 10.46, 6.882], [6.33, 2.751, 3.954], [9.269, 2.905, 1.907], [9.331, 0.477, 9.608], [7.695, 6.089, 8.398], [1.616, 0.819, 8.28], [1.662, 3.49, 2.811], [8.056, 4.431, 6.091], [1.491, 9.41, 10.316], [10.545, 3.193, 9.549], [3.858, 9.861, 8.696], [5.419, 4.09, 6.859], [2.159, 4.394, 0.006], [0.23, 5.856, 8.839]], "O": [[1.577, 8.598, 7.755], [2.825, 7.074, 9.645], [8.852, 8.344, 9.334], [10.534, 5.267, 0.943], [1.078, 6.234, 3.528], [7.263, 1.05, 1.747], [7.08, 1.602, 6.491], [5.459, 2.423, 9.124], [3.171, 2.992, 8.041], [4.28, 0.877, 6.371], [7.735, 5.702, 1.303], [2.024, 2.15, 5.504], [9.06, 2.087, 4.473], [2.712, 6.341, 6.909], [7.614, 7.455, 4.695], [6.718, 8.097, 2.21], [7.772, 10.38, 4.733], [6.296, 8.098, 10.212], [4.549, 4.911, 9.24], [0.473, 1.378, 0.749], [0.349, 4.391, 5.37], [10.004, 7.616, 6.854], [9.69, 2.419, 6.973], [1.87, 8.89, 2.401], [5.017, 5.951, 0.897], [3.374, 0.751, 0.773], [9.775, 9.54, 1.597], [1.957, 9.881, 5.681], [3.446, 4.528, 4.82], [7.823, 2.911, 10.076], [4.107, 8.8, 0.964], [5.854, 5.944, 3.535], [5.603, 3.261, 1.085], [5.542, 9.086, 5.131], [10.494, 8.666, 4.515], [6.01, 0.235, 10.314], [3.602, 0.403, 3.575], [8.874, 5.524, 3.403], [3.673, 7.562, 4.345]], "Si": [[2.139, 9.844, 8.795], [4.67, 3.593, 8.29], [0.601, 4.698, 10.057]], "Y": [[10.016, 6.468, 4.923], [8.889, 3.996, 8.289], [6.502, 4.874, 10.388], [3.669, 8.508, 6.464], [7.679, 9.61, 0.876], [2.21, 2.259, 10.124], [4.805, 4.152, 2.925], [5.756, 0.459, 7.967], [5.548, 0.627, 4.5]]}}, "run_times": ["melt and quench on the learned potential PET-MAD-S 1.6 (with VASP's single points, to correct its pressure), 6 runs (100 atoms): 2,697 to 6,159 s each on 4 vCPUs (AMD EPYC, Intel Xeon).", "r²SCAN+rVV10 relaxation in VASP, 6 runs (100 atoms): 226 to 430 s each on 16 vCPUs (AMD EPYC, Intel Xeon).", "r²SCAN response to a field in VASP, 4 runs (100 atoms): 1,004 to 1,939 s each on 16 vCPUs (AMD EPYC, Intel Xeon).", "r²SCAN+rVV10 force constants in VASP, 4 runs (100 atoms): 459 to 830 s each on 16 vCPUs (AMD EPYC, Intel Xeon).", "r²SCAN+rVV10 elastic constants in VASP, 6 runs (100 atoms): 644 to 913 s each on 16 vCPUs (AMD EPYC, Intel Xeon).", "HSE06 levels in VASP, 4 runs (100 atoms): 139 to 215 s each on 16 vCPUs (AMD EPYC).", "r²SCAN optical spectrum in VASP, 4 runs (100 atoms): 428 to 762 s each on 16 vCPUs (AMD EPYC, Intel Xeon)."]}